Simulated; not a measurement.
{"formula": "Sr3Pd6Ga2", "space_group": "Im-3m", "property": "orbital make-up of the electronic states", "method": {"name": "r²SCAN, with Löwdin's projections of the states", "program": "our DFT code", "known_error": "In our tests on 61 crystals, our DFT code and VASP agreed within 0.05 eV on a centre and 1 point on a share nine times in ten, but another choice of orbitals often changes a share by 10 to 60% of itself, and typically moves a centre by 0.1 eV, or by 0.3 for an early metal's d and 0.7 for a metal's p."}, "notes": ["Our DFT code projects the states on free atoms' orbitals, made orthogonal by Löwdin's method, and our own script averages over energy, so counts and shares are approximate.", "A shell's centre is the mean energy of the middle 80% of its filled states, over all its element's atoms, and its marks are the means around their 10% and 90% points. Its count includes its share of the bonds, so a formally empty shell has one too.", "Energies are from the Fermi level, and states are counted down to −12 eV, or −17 for Ga 4s and Ga 4p. A shell may have gaps between its marks, so its centre is a mean and needn't be a level. Weight in a distant band can pull a mark far out, and the centre too.", "Densities of states are of both spins, and are converged to about 5%, except beside narrow peaks and in dips. Those at the Fermi level are averaged over about 0.1 eV, so beside a steep edge they take in its tail.", "The rest of the states lies in shells that aren't named, such as most elements' outer s, or in no orbital, as between the atoms. Most metals' empty p shells aren't projected on, so their neighbours' counts and shares take in part of that weight.", "The empty d shell of Sr is projected on for the shares, and not for the counts.", "The d shell of Sr is wide enough to take in part of the neighbours' states, so its weight at the Fermi level can be too high."], "values": {"filled_shells": {"Pd 4d": {"electrons_per_atom": 9.5, "centre_eV": -2.92, "lower_mark_eV": -4.2, "upper_mark_eV": -1.7}, "Ga 4s": {"electrons_per_atom": 1.4, "centre_eV": -6.61, "lower_mark_eV": -7.9, "upper_mark_eV": -1.4}, "Ga 4p": {"electrons_per_atom": 2.3, "centre_eV": -3.01, "lower_mark_eV": -4.8, "upper_mark_eV": -0.5}}, "states_at_the_fermi_level_per_eV_per_atom": 0.41, "mean_states_per_eV_per_atom_in_ranges_from_the_fermi_level": {"−1.5 to 0 eV": 0.39, "−0.3 to 0 eV": 0.37, "0 to 0.3 eV": 0.41, "0 to 1.5 eV": 0.49}, "shares_at_the_fermi_level_percent": {"Sr 4d": 30, "Pd 4d": 25, "Ga 4p": 21, "Ga 4s": 2, "the rest": 22}, "states_at_the_fermi_level_per_eV_per_atom_of_its_element": {"Sr 4d": 0.45, "Pd 4d": 0.19, "Ga 4s": 0.047, "Ga 4p": 0.48}}, "structure": {"cell": {"a": 9.726}, "sites": [["Sr", "12e", 0.3011, 0, 0], ["Pd", "24h", 0, 0.32, 0.32], ["Ga", "8c", 0.25, 0.25, 0.25]], "relaxed_in": "r²SCAN", "starting_structure": "a calculated one from the Alexandria database"}, "ground_state": {"method": "r²SCAN", "program": "our DFT code", "energy_above_hull_meV_per_atom": 36, "magnetic_order": "none"}, "notes_on_the_results": {"notes": ["Within 1.5 eV of the Fermi level the density of states, per eV and atom and averaged over about 0.1 eV, is highest (0.70) at +1.20 eV. Within 1.5 eV of the Fermi level it is lowest (0.24) at −0.35 eV."]}, "run_times": {"this_property": ["Our DFT code, r²SCAN single point with density of states, 2 runs (22 atoms, 5×5×5 k-mesh, 10×10×10 k-mesh for the density of states): 49 to 54 s each on 16 vCPUs (Intel Xeon).", "Of these, the runs added for the analysis of the shells (methods run: r²SCAN) used 13 vCPU-minutes.", "Of these, the runs added for the analysis of the Fermi level (methods run: r²SCAN) used 14 vCPU-minutes.", "A calculation may also rest on runs that weren't added for it."]}}